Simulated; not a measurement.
{"reaction": "InCl2(OtBu) → InCl(OtBu) + Cl", "what": "Loss of Cl from (tert-butoxo)dichloroindium as a radical, in the gas", "ligands": {"OtBu": "tert-butoxo"}, "about": "Each species is calculated as one uncharged molecule in vacuum, in its lowest form found, whatever its form in a real solid, liquid or vapour. Molecules are chosen to fill series, and some have never been made.", "series": ["Loss of Cl from MCl2(OtBu) as a radical, in the gas", "Loss of X from In(OtBu)X2 as a radical, in the gas", "Loss of Cl from InCl2Z as a radical, in the gas"], "method": {"program": "The DFT code, in Gaussian basis sets, with all electrons and scalar relativity (X2C).", "structures": "Shapes, conformers and spins were searched with the learned potential OrbMol-v2. The lowest few of each spin were then relaxed in PBE0-D3(BJ), which also gave the harmonic vibrations. That used x2c-TZVPPall on C and H, and the energies' basis on other atoms.", "energies": "Single points on those structures, each with a search for lower electronic states, in x2c-TZVPPall (quadruple zeta from K on) with added diffuse functions, and with no counterpoise correction. Open shells are unrestricted, and so is a singlet where that lowers it. Each species has the spin that is lowest in ωB97M-V, which is the main method. ωB97M(2) is a double hybrid.", "CCSD(T)": "On restricted Hartree–Fock orbitals, in x2c-TZVPPall, plus MP2's change on going to x2c-QZVPPall with added diffuse functions. Hf to Hg instead have cc-pwCVTZ-PP and cc-pwCVQZ-PP, with core potentials. The valence is correlated, with any shells just under it, and the rest is frozen. It isn't extrapolated to a complete basis.", "thermal_terms": "An ideal gas at 1 bar, of rigid rotors with PBE0-D3(BJ)'s unscaled harmonic vibrations. The entropy of modes under about 100 cm⁻¹ is damped by Grimme's formula. Only one conformer counts, so entropies and free energies of floppy molecules are rough. All the methods share these terms, and the spin–orbit shift.", "charges_and_bond_orders": "Intrinsic charges and spin populations come from the DFT code's own form of intrinsic atomic orbitals, and bond orders are Wiberg–Mayer indices in similar orbitals.", "spin_orbit_coupling": "Its shift is that of self-consistent two-component PBE0, in a triple-zeta basis with spin–orbit core potentials on heavy atoms. A light degenerate radical has its first-order lowering instead, and a free F, Cl or Br atom has its hydride's shift plus that lowering (an atom's from the DFT code's built-in PBE atom)."}, "check_against_measurements": "This reaction counts as unchecked, as the check had too few cases like it. On 36 measured main-group bond enthalpies (nearly all to H, halogens or alkyls, and none of them to Ga or In), ωB97M-V is off by a mean of 10 kJ/mol (3.1%), and passes the marks that were set beforehand.", "check_of_the_search": "Of 139 random reactions that were searched again, with 2.5 times the effort and other random starts, 0 of 263 species and 2 of 32 saddles came out over 4 kJ/mol lower. The largest fall in a barrier was 41 kJ/mol (13%). The reaction enthalpies moved by a mean of 0.1 kJ/mol (0.04%). That leaves out 1 whose repeat hadn't ended.", "products_less_reactants": {"enthalpy_at_298_K_kJ_per_mol": {"ωB97M-V": 368.7, "PBE0-D3(BJ)": 356.6, "r²SCAN-D4": 355.1, "ωB97M(2)": 366.1, "CCSD(T)": 360.3}, "agreement": "The 5 values agree on its sign. They span 14 kJ/mol, or 4% of ωB97M-V's.", "its_parts_kJ_per_mol": {"ωB97M-V electronic energy": 375.4, "spin–orbit shift": -3.6, "PBE0-D3(BJ) zero-point energy": -5.1, "heating to 298 K": 1.9}, "PBE0-D3(BJ)_entropy_at_298_K_J_per_mol_K": 137, "ωB97M-V_Gibbs_energy_at_1_bar_kJ_per_mol": {"298 K": 328, "500 K": 299, "700 K": 271}, "D3(BJ)_dispersion's_part_of_PBE0's_value_kJ_per_mol": 6.4}, "the_broken_bond_in_PBE0-D3(BJ)": {"ligand": "Cl", "distances_Å": {"In–Cl": 2.313}, "bond_order": 0.88, "relaxed_force_constant_N_per_m": 211, "ligand's_intrinsic_charge_e": -0.37, "ligand's_Bader_charge_e": -0.57, "electronic_energy_to_part_the_unrelaxed_fragments_kJ_per_mol": 368, "their_relaxation_afterwards_kJ_per_mol": {"the rest": -6, "the ligand": 0}}, "ceilings_on_the_rate": {"method": "A rough ceiling, as no path was searched: the equilibrium constant, times the rate at which the two products would rejoin if every collision of hard spheres 5 Å across did so, and at most kT/h. A barrier to rejoining, a change of spin or the need to line up makes the real rate lower, perhaps by powers of ten. It's the forward rate alone, in the high-pressure limit, so a small molecule at a reactor's pressure can be far slower, and a surface far faster. The rates aren't checked against measurements, and an error of 10 kJ/mol changes one 8-fold at 300 °C. The methods share their entropies, whose error can be tenfold too, and isn't in the spread.", "200 °C": {"log10_of_the_rate_per_s": {"ωB97M-V": -23.6, "PBE0-D3(BJ)": -22.3, "r²SCAN-D4": -22.1, "ωB97M(2)": -23.3, "CCSD(T)": -22.7}, "spread_across_methods_in_powers_of_ten": 1.5, "in_ωB97M-V": {"set_by": "the products' parting", "ΔH_kJ_per_mol": 369, "log10_of_the_prefactor_of_exp(−ΔH/RT)_per_s": 17.1}}, "300 °C": {"log10_of_the_rate_per_s": {"ωB97M-V": -16.5, "PBE0-D3(BJ)": -15.4, "r²SCAN-D4": -15.3, "ωB97M(2)": -16.3, "CCSD(T)": -15.7}, "spread_across_methods_in_powers_of_ten": 1.2, "in_ωB97M-V": {"set_by": "the products' parting", "ΔH_kJ_per_mol": 369, "log10_of_the_prefactor_of_exp(−ΔH/RT)_per_s": 17.1}}, "400 °C": {"log10_of_the_rate_per_s": {"ωB97M-V": -11.5, "PBE0-D3(BJ)": -10.6, "r²SCAN-D4": -10.5, "ωB97M(2)": -11.3, "CCSD(T)": -10.9}, "spread_across_methods_in_powers_of_ten": 1.1, "in_ωB97M-V": {"set_by": "the products' parting", "ΔH_kJ_per_mol": 369, "log10_of_the_prefactor_of_exp(−ΔH/RT)_per_s": 17.1}}}, "species": [{"species": "InCl2(OtBu)", "name": "(tert-butoxo)dichloroindium", "formula": "C4H9Cl2InO", "spin": "singlet", "starts_relaxed": {"by the learned potential": 32, "by DFT, until clearly higher": 1}, "in_PBE0-D3(BJ)": {"bonds_to_the_centre": [{"ligand": "Cl", "count": 1, "distances_Å": {"In–Cl": 2.3}, "bond_order": 0.94, "relaxed_force_constant_N_per_m": 225, "ligand's_intrinsic_charge_e": -0.35}, {"ligand": "Cl", "count": 1, "distances_Å": {"In–Cl": 2.313}, "bond_order": 0.88, "relaxed_force_constant_N_per_m": 211, "ligand's_intrinsic_charge_e": -0.37}, {"ligand": "OtBu", "count": 1, "distances_Å": {"In–O": 1.958}, "bond_order": 0.82, "relaxed_force_constant_N_per_m": 313, "ligand's_intrinsic_charge_e": -0.4}], "angles_degrees": {"Cl–In–Cl": [118], "Cl–In–O": [117, 126]}, "centre's_charge_e": {"intrinsic": 1.12, "Bader": 1.69}, "dipole_moment_D": 2.56, "highest_filled_level_eV": -8.17, "orbital_gap_eV": 5.79, "zero_point_energy_kJ_per_mol": 334.6, "entropy_at_298_K_J_per_mol_K": 451, "strongest_harmonic_infrared_bands_[cm⁻¹,km/mol]": [[383, 86], [973, 121], [1212, 130], [3112, 52], [3139, 64]], "atoms_Å": "In 0.000 0.000 0.000; Cl -1.839 1.096 -0.841; Cl 2.082 0.901 -0.455; C 1.634 -2.940 0.585; C 0.692 -2.397 1.650; C 1.452 -1.547 2.657; C -0.029 -3.537 2.353; O -0.341 -1.624 1.040; H 2.393 -3.590 1.024; H 1.074 -3.515 -0.154; H 2.158 -2.125 0.076; H 0.762 -1.129 3.393; H 1.976 -0.726 2.158; H 2.203 -2.137 3.187; H -0.725 -3.142 3.094; H -0.596 -4.126 1.630; H 0.683 -4.193 2.857"}}, {"species": "InCl(OtBu)", "name": "(tert-butoxo)chloroindium", "formula": "C4H9ClInO", "spin": "doublet", "⟨S²⟩_in_ωB97M-V": 0.757, "starts_relaxed": {"by the learned potential": 32, "by DFT, until clearly higher": 2}, "in_PBE0-D3(BJ)": {"bonds_to_the_centre": [{"ligand": "Cl", "count": 1, "distances_Å": {"In–Cl": 2.363}, "bond_order": 0.93, "relaxed_force_constant_N_per_m": 171, "ligand's_intrinsic_charge_e": -0.38}, {"ligand": "OtBu", "count": 1, "distances_Å": {"In–O": 2.014}, "bond_order": 0.85, "relaxed_force_constant_N_per_m": 215, "ligand's_intrinsic_charge_e": -0.37}], "angles_degrees": {"Cl–In–O": [113]}, "centre's_charge_e": {"intrinsic": 0.75, "Bader": 1.13}, "centre's_intrinsic_spin_population": 0.61, "dipole_moment_D": 3.86, "highest_filled_level_eV": -6.53, "orbital_gap_eV": 2.65, "zero_point_energy_kJ_per_mol": 329.5, "entropy_at_298_K_J_per_mol_K": 423, "strongest_harmonic_infrared_bands_[cm⁻¹,km/mol]": [[330, 74], [1213, 103], [1256, 59], [3107, 74], [3137, 55]], "atoms_Å": "In 0.000 0.000 0.000; Cl -0.807 1.126 -1.914; C 1.524 2.211 3.376; C 1.192 0.897 2.673; C 0.174 0.112 3.490; C 2.461 0.077 2.474; O 0.645 1.267 1.426; H 0.620 2.808 3.499; H 1.958 2.023 4.360; H 2.236 2.784 2.781; H -0.748 0.686 3.593; H 0.553 -0.120 4.487; H -0.062 -0.836 2.994; H 2.940 -0.155 3.427; H 2.227 -0.871 1.978; H 3.170 0.627 1.854"}}, {"species": "Cl", "name": "chlorine atom", "formula": "Cl", "smiles": "[Cl]", "spin": "doublet", "⟨S²⟩_in_ωB97M-V": 0.752}], "run_times": ["search over shapes, conformers and spins, with the learned potential OrbMol-v2, 2 runs (16 to 17 atoms): 88 to 123 s each on 4 vCPUs (AMD EPYC).", "PBE0-D3(BJ) relaxations and vibrations, in the DFT code, 2 runs (16 to 17 atoms): 257 to 323 s each on 8 vCPUs (AMD EPYC).", "single points in four functionals, with PBE0's charges and bond orders, in the DFT code, 2 runs (16 to 17 atoms): 119 to 174 s each on 8 vCPUs (AMD EPYC).", "PBE0-D3(BJ) relaxations and vibrations, in the DFT code (1 atoms): 5 s on 4 vCPUs (Intel Xeon).", "single points in four functionals, with PBE0's charges and bond orders, in the DFT code (1 atoms): 7 s on 4 vCPUs (Intel Xeon).", "PBE0 single points without and with spin–orbit coupling, in the DFT code (17 atoms): 19 s on 8 vCPUs (AMD EPYC).", "CCSD(T) in a triple-zeta basis, and MP2 in a quadruple-zeta one, in the DFT code (17 atoms): 527 s on 16 vCPUs (AMD EPYC).", "PBE0 single points without and with spin–orbit coupling, in the DFT code, 2 runs (2 to 16 atoms): 3 to 187 s each on 4 vCPUs (AMD EPYC).", "CCSD(T) in a triple-zeta basis, and MP2 in a quadruple-zeta one, in the DFT code, in which at least one calculation stopped for want of memory (16 atoms): 153 s on 16 vCPUs (AMD EPYC).", "CCSD(T) in a triple-zeta basis, and MP2 in a quadruple-zeta one, in the DFT code (16 atoms): 807 s on 32 vCPUs (AMD EPYC).", "CCSD(T) in a triple-zeta basis, and MP2 in a quadruple-zeta one, in the DFT code (1 atoms): 4 s on 4 vCPUs (AMD EPYC).", "PBE0-D3(BJ) single points of the two unrelaxed fragments, in the DFT code (16 atoms): 18 s on 4 vCPUs (AMD EPYC)."]}